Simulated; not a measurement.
{"formula": "Ca3PtBi2", "space_group": "Pnma", "property": "Bader charges", "method": {"name": "r²SCAN+rVV10, with Bader's analysis of the density", "program": "our DFT code", "known_error": "In our tests on over 100 crystals, our DFT code's and VASP's mean charges of an element differed by 0.01 e in the median, and by about 0.3 e at most, in perchlorates, where our DFT code's match a calculation with all the electrons."}, "notes": ["Sites are numbered by element in the order of the structure's list, and are given only where an element's atoms differ by 0.05 e or more.", "A Bader charge is not an oxidation state: in a salt it's usually smaller, and in an alloy it also counts how the atoms share the space.", "Our own script averages the atoms' charges, and gives any maximum of the density on a bond between two like atoms of a non-metal or metalloid to those atoms.", "Electrons between the atoms, as in an electride, count as an atom's unless the density has a maximum there.", "The values leave out spin–orbit coupling."], "caution": "The crystal's structure or ground state is in some doubt; see the notes after the results.", "structure": {"cell": {"a": 12.503, "b": 4.626, "c": 11.874}, "sites": [["Ca", "4c", 0.0546, 0.25, 0.1235], ["Ca", "4c", 0.238, 0.25, 0.7977], ["Ca", "4c", 0.3834, 0.25, 0.0457], ["Pt", "4c", 0.1214, 0.25, 0.3666], ["Bi", "4c", -0.0003, 0.25, 0.6971], ["Bi", "4c", 0.3066, 0.25, 0.5008]], "relaxed_in": "r²SCAN+rVV10", "starting_structure": "a calculated one from the Alexandria database"}, "values": {"mean_charges_e": {"Ca": 1.38, "Pt": -1.44, "Bi": -1.35}, "charges_of_unlike_sites_e": {"Bi1": -1.16, "Bi2": -1.55}, "mean_basin_volumes_Å3": {"Ca": 15.5, "Pt": 31.5, "Bi": 46.8}}, "ground_state": {"method": "r²SCAN+rVV10", "program": "our DFT code", "energy_above_hull_meV_per_atom": 25, "magnetic_order": "none"}, "notes_on_the_results": {"notes": ["The remaining notes are on the crystal's structure and ground state.", "The ground state's bands, in r²SCAN+rVV10, touch or overlap only slightly, and that functional can close a real gap."]}, "run_times": {"this_property": ["Our DFT code, r²SCAN+rVV10 single point with Bader charges (24 atoms, 126 k-points): 60 s on 16 vCPUs (Intel Xeon)."]}}